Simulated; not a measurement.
{"formula": "AcPaSi2O8", "space_group": "I-4m2", "property": "effective masses", "method": {"name": "r²SCAN without spin–orbit coupling or phonons, as the bare bands' conductivity masses, averaged over each edge's carriers at 300 K", "program": "The DFT code and BoltzTraP2 26.3.1"}, "notes": ["A carrier's mass is the harmonic mean over directions.", "The distance to the next band is the least at one k-point, among the states within 0.1 eV of the edge.", "Values are capped at 50 mₑ. A heavier mass is only rough, and the interpolation's noise can make it far too light.", "In reality an actinide's 5f bands are much changed by spin–orbit coupling and by correlation, which are left out, so the figures for any edge that is made of them are only a rough guide.", "Coordinates of k are in the reciprocal axes of the conventional cell.", "The remaining notes are on the crystal's structure and ground state.", "Few compounds of Pa have been made, so a missing competing phase is likelier than usual.", "Where empty 5f levels set the gap, that in r²SCAN can be far narrower than a hybrid functional's, and we haven't tested it against measurement.", "With spin–orbit coupling a gap in r²SCAN is usually too narrow, so it needn't be nearer the real one than the gap without."], "caution": "Some of these results are doubtful; see the notes after them.", "values": {"electron_mass_mₑ": 20, "electron_masses_by_direction_mₑ": {"in the ab plane": "over 50", "along c": 8.4}, "electron_density_of_states_mass_mₑ": 24, "effective_density_of_conduction_states_at_300_K_per_cm3": 2.9e+21, "conduction_bottom_at": "zone-boundary point k = (0.5, 0.5, 0.5)", "distance_to_the_next_conduction_band_eV": 0.0, "hole_mass_mₑ": 1.4, "hole_masses_by_direction_mₑ": {"in the ab plane": 1.0, "along c": 7.5}, "hole_density_of_states_mass_mₑ": 7.7, "effective_density_of_valence_states_at_300_K_per_cm3": 5.4e+20, "valence_top_at": "zone-boundary point k = (0.5, 0, 0.5)", "distance_to_the_next_valence_band_eV": 0.0}, "structure": {"cell": {"a": 7.207, "c": 6.28}, "sites": [["Ac", "2a", 0, 0, 0], ["Pa", "2c", 0, 0.5, 0.25], ["Si", "2b", 0, 0, 0.5], ["Si", "2d", 0, 0.5, 0.75], ["O", "8i", 0.1869, 0, 0.6528], ["O", "8i", 0.3346, 0, 0.0729]], "relaxed_in": "r²SCAN", "starting_structure": "a calculated one from the Alexandria database"}, "ground_state": {"method": "r²SCAN", "program": "dft", "energy_above_hull_meV_per_atom": 75, "magnetic_order": "none"}, "notes_on_the_results": {"notes": ["Electrons, whose edge lies at the zone-boundary point k = (0.5, 0.5, 0.5): 66 mₑ in the ab plane and 8.43 along c, with a harmonic mean of 20.2. Their density-of-states mass, with all bands and valleys, is 23.5 mₑ. At the edge's own wavevector, the next band lies 0.13 eV higher. Among the states within 0.1 eV of the edge, that vertical distance falls to zero."], "on_the_method": {"known_error": "We have no test on bands as narrow as its electrons', whose masses depend strongly on the functional, and whose real carriers often hop as small polarons."}}, "run_times": {"this_property": ["r²SCAN single point with band energies (12 atoms, 4×4×4 k-mesh, bands at 40 k-points): 16 s on 4 vCPUs (Intel Xeon).", "r²SCAN single point with band energies, 5 runs (12 atoms, 4×4×4 k-mesh): from 16 s (bands at 149 k-points) to 72 s (bands at 232 k-points) on 16 vCPUs (Intel Xeon), summing to 3.1 min.", "BoltzTraP2, band interpolation and Boltzmann transport (12 atoms, 10 bands, 637 irreducible k-points): 27 s on 4 vCPUs (Intel Xeon).", "Together these used 52 vCPU-minutes."]}}